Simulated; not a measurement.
{"defect": "interstitial O", "place": "2.6 Å into the amorphous Si₂N₂O from interface 2, Si(001) under Si₂N₂O", "stack": "Si₂N₂O on Si(001)", "series": ["interstitial O in a stack of Si₂N₂O on Si(001), by its depth at interface 2, Si(001) under Si₂N₂O"], "model": "The clean cell has 244 atoms and is 11.5 × 11.5 Å in the plane. It repeats 18 Å of Si and 10 Å of amorphous Si₂N₂O, with no vacuum. In the plane the Si has r²SCAN's lattice constant (a = 5.444 Å). The film is one small, fully bonded network of about 2.9 g/cm³, which stands in for the glass. The channel's atoms with one, two and three bonds to O or N number 2, 6 and 1 at interface 1, and 2, 6 and 1 at interface 2. The cell is one of 48 networks that were annealed by switching bonds under a model of springs, with eight H atoms on chosen sorts of site. The learned potential PET-MAD relaxed the lowest, and r²SCAN chose among eight for a low energy, a clean gap, a small field in the channel and a usual density. The first choice broke bonds as it aged, and this is a later one. The cell was aged until 47 anneals and pushes with PET-MAD proposed nothing that r²SCAN put 0.01 eV lower. r²SCAN then relaxed its atoms and its period. A real interface has many local structures, and this is only one.", "method": "Plane-wave PAW DFT in our DFT code, with waves that fade out about a cutoff of 510 eV and end at 561, the one k-point (¼, ¼, ¼) and 0.01 eV of Gaussian smearing. The meta-GGA r²SCAN and the screened hybrid HSE06 each relaxed all the atoms, at a fixed lattice. The learned potential PET-MAD, which knows no charge, relaxed 104 starts near this site and proposed 32 forms. Rough neutral single points, and then the relaxed states' orbitals, suggested which charges could be stable with the Fermi level between about -1.6 and 2.7 eV on HSE06's scale below. No charge past ±4 was tried, nor past ±2 in a cell that differs from the clean one only by an O atom or an added H. r²SCAN relaxed the likeliest forms, and some that were built by rule, with the charge +1, 0, −1 or −2. In each charge that it held, it also relaxed any new form among the lowest two that another learned potential found from those forms and 32 or more distortions. That search had two rounds, whose starts and forms are counted together, repeats included. The second had more and other distortions, and handed up to twice as many forms to r²SCAN. HSE06 relaxed the lowest of them and further starts, with the charge +1, 0, −1 or −2. Each charge's lowest state was then solved again, in every functional, with a free spin and a search for lower electronic states. A charge counts only if it stays at the defect. Its periodic images are removed by this study's own solution of Komsa and Pasquarello's model, with a Gaussian charge and a fitted dipole between layers of calculated permittivity, lined up at the far atoms. As a check, HSE06 relaxed each state again in a cell of twice the area, without that search. A layer's band edges are calculated apart, in the same functional on a k-mesh, and lined up by the potential at its inner atoms. They are the bulk material's, and lack a thin layer's confinement, though a monolayer's are those of the lone sheet. A crystal's have r²SCAN's shift from spin–orbit coupling, which nothing else has, and a glass's lie in the tails of its bands. No energy has vibrations or temperature.", "known_errors": "Against 10 measured levels of dangling bonds at Si and SiC under SiO₂, HSE06 was 0.58 eV off on average (28% of the gap). That failed our check, as it did no better between like cases than predicting no change. On Si its +1/0 levels were on average 0.31 eV too low (28%), and its 0/−1 levels 0.13 eV too high (12%). On SiC those of a C adatom over a second-layer C, which may not be the measured centre, were 2.01 eV too high (62%). Against 46 measured levels of main-group defects in bulk crystals, placed in the middle of such stacks' channels, HSE06 gave a value for 43, and was 0.13 eV off on average (7% of the gap). That missed our marks, but beat predicting no change between like cases. Against 24 measured levels of transition metals placed likewise, HSE06 was 0.18 eV off on average (13% of the gap). That passed our check. Against 9 measured levels in insulators, which are less surely assigned, HSE06 gave a value for 7, and was 0.54 eV off on average (8% of the insulator's calculated gap), mostly too low. That missed our marks, but beat predicting no change between like cases. Against 36 measured valence offsets at insulators, HSE06 was 0.73 eV off on average (36% of their size), mostly too low. That missed our marks, but beat predicting no change between like cases. HSE06's isotropic hyperfine couplings were a median of 22% from 9 measured ones. That missed our marks, but beat predicting no change between like cases. A 4×4 k-mesh moved r²SCAN's formation energies of seven defects by up to 0.03 eV (about 1%) in a stack on Si that is 12 Å wide, and a Si vacancy's by 0.18 eV (about 5%) in one of 11 Å. The search for forms had one round unless the method says two, and it can miss a lower one, above all in a glass. After one round, a harder search put some charge over 0.1 eV lower in r²SCAN in 18 of 70 random defects, by 0.55 eV on average (19% of those formation energies) and up to 1.3. After two, a third round did so in 8 of 50 others, by 0.47 eV on average (23% of those formation energies) and up to 1.0. A state with fewer than two unpaired electrons had our DFT code's light search for lower electronic states, and its standard one lowered none of 180 such states. In 139 defects, VASP's r²SCAN levels on the same structures differed by 0.02 eV on average (0.8% of the first layer's HSE06 gap).", "notes": ["The defect may have further levels in its own layer's wider gap, since a charge whose orbital lies in the bands of Si can't be kept on it here.", "At a level outside the gap of Si, one of the two charges would in time give its carrier to those bands. It stays at the defect here, since this thin cell's gap is wider or its own atoms hold it."], "conventions": "Edges, levels and orbitals count from each functional's own valence edge of Si, where that layer comes nearest to the defect. A formation energy has the Fermi level there, and exchanges atoms with O₂ molecules. Atoms keep their numbers in the clean stack. The near atoms' places count from the defect's centre, with z across the layers. Each is at its periodic image nearest that, so a bond may cross the cell's edge. An IAO charge is an atom's charge in our DFT code's intrinsic atomic orbitals. A distortion includes any shift of whole layers against each other, which so small a cell can exaggerate.", "band_edges_eV": {"HSE06": {"Si": {"valence": 0.0, "conduction": 1.13}, "amorphous Si₂N₂O": {"valence": -1.69, "conduction": 3.32}}, "HISS": {"Si": {"valence": 0.0, "conduction": 1.41}, "amorphous Si₂N₂O": {"valence": -1.99, "conduction": 3.9}}, "TASK": {"Si": {"valence": 0.0, "conduction": 1.0}, "amorphous Si₂N₂O": {"valence": -1.57, "conduction": 3.73}}, "r²SCAN": {"Si": {"valence": 0.0, "conduction": 0.76}, "amorphous Si₂N₂O": {"valence": -1.33, "conduction": 2.74}}, "G₀W₀ from HSE06, in the bulk crystal, on HSE06's scale, with no like correction to the defect's levels": {"known_error": "G₀W₀'s edges aren't shown to be better than the hybrids'. It has no vertex terms or vibrations, its gap of Si is 1.41 eV, or 26% over the 1.12 measured at room temperature, and a start from r²SCAN made seven crystals' gaps 6 to 15% narrower.", "Si": {"valence": -0.55, "conduction": 0.86}}}, "lowest held charges as the Fermi level rises through the gap of Si": {"HSE06": ["0"], "HISS": ["0"], "TASK": ["0"], "r²SCAN": ["0"]}, "charge_transition_levels": [{"charges": "0/−2", "eV": {"HSE06": 1.81, "HISS": 2.13, "TASK": 1.55, "r²SCAN": 1.44}, "against Si": {"over the conduction edge": ["HSE06", "HISS", "TASK", "r²SCAN"]}, "in_HSE06": {"both_charges_can_be_the_lowest": true, "mass_weighted_distortion_angstrom_root_u": 12.7, "note": "The two charges differ in their bonds, so the distortion and any relaxation energy include that rebonding, which may have a barrier.", "from the edges of Si, eV": {"over_valence": 1.81, "under_conduction": -0.68}, "from the edges of amorphous Si₂N₂O, eV": {"over_valence": 3.5, "under_conduction": 1.51}, "eV in a cell of twice the area": 1.78}}], "charge_states": [{"charge": "0", "formation_energy_eV": {"HSE06": -2.84, "HISS": -3.15, "r²SCAN": -2.87}, "in_HSE06": {"net_spin_moment_mu_B": 0, "atoms": [{"atom": "O245", "bonds_angstrom": {"Si194": 1.652, "Si202": 1.947, "Si217": 1.956}, "bond_angles_degrees": [85.7, 90.1, 91.9], "iao_charge": -0.91}, {"atom": "Si1", "bonds_angstrom": {"N135": 1.754, "N139": 1.763, "Si13": 2.327, "Si11": 2.363}, "bond_angles_degrees": [84.0, 89.7, 112.0, 113.8, 124.3, 125.1], "iao_charge": 0.83, "iao_charge_in_the_clean_stack": 0.36}, {"atom": "Si194", "bonds_angstrom": {"N139": 1.634, "O245": 1.652, "N130": 1.667, "N152": 1.696}, "bond_angles_degrees": [89.4, 97.6, 111.1, 113.8, 118.9, 121.9], "iao_charge": 1.56, "iao_charge_in_the_clean_stack": 1.13}, {"atom": "N139", "bonds_angstrom": {"Si194": 1.634, "Si218": 1.702, "Si1": 1.763}, "bond_angles_degrees": [90.7, 122.6, 143.7], "iao_charge": -1.12, "iao_charge_in_the_clean_stack": -1.11}, {"atom": "Si209", "bonds_angstrom": {"N126": 1.666, "N129": 1.68, "N143": 1.69, "N140": 1.735}, "bond_angles_degrees": [93.5, 98.0, 102.0, 113.5, 116.8, 133.6], "iao_charge": 1.49, "iao_charge_in_the_clean_stack": 1.46}], "new_bonds_angstrom": {"Si1–N139": 1.76, "N140–Si209": 1.73, "Si194–O245": 1.65, "Si202–O245": 1.95, "Si217–O245": 1.96}, "broken_bonds_angstrom": {"Si1–Si194": 2.98, "N139–Si209": 4.16}, "largest_move_of_a_host_atom_angstrom": {"within 5 Å": 1.32, "beyond": 0.73}, "included_correction_for_periodic_images_eV": -0.03, "near_atoms_angstrom": {"O245": [0.0, 0.0, 0.0], "Si194": [0.57, 0.9, 1.26], "Si202": [-0.38, 1.59, -1.05], "Si217": [-1.75, 0.15, 0.87], "N163": [-2.0, 1.1, -0.55], "N152": [0.63, 2.26, 0.24], "N130": [-0.8, 0.84, 2.21], "Si193": [0.65, -2.03, -1.47], "N132": [-1.84, -1.56, 0.94], "O243": [0.52, -2.55, 0.05], "N129": [0.53, 1.06, -2.43], "N126": [2.1, -1.03, -1.43], "N139": [1.88, 0.38, 2.08], "Si209": [2.08, 0.51, -2.07], "N148": [-0.95, -1.77, -2.24], "Si214": [-0.65, -2.81, 1.11], "N149": [-1.1, 3.15, -1.57], "N143": [3.37, 1.15, -1.19], "Si218": [3.08, -0.83, 2.13], "Si1": [2.13, 0.72, 3.79], "N140": [2.63, 0.68, -3.71], "N135": [3.72, 0.04, 3.51], "Si13": [1.61, -1.1, 5.14], "Si11": [1.75, 2.81, 4.83]}}, "change of HSE06's formation energy in a cell of twice the area, eV": 0.04, "higher_forms_without_the_electronic_search": {"HSE06": [{"eV_higher": 0.24, "net_spin_moment_mu_B": 0, "new_bonds_angstrom": {"Si1–N139": 1.74, "Si194–O245": 1.64, "Si209–O245": 1.67}, "broken_bonds_angstrom": {"Si1–Si194": 3.02, "N139–Si209": 3.37}}], "r²SCAN": [{"eV_higher": 0.18, "net_spin_moment_mu_B": 0, "new_bonds_angstrom": {"Si1–N139": 1.74, "Si194–O245": 1.64, "Si209–O245": 1.67}, "broken_bonds_angstrom": {"Si1–Si194": 3.02, "N139–Si209": 3.36}}, {"eV_higher": 2.75, "net_spin_moment_mu_B": 0, "new_bonds_angstrom": {"N148–O245": 1.46, "Si193–O245": 1.66}, "broken_bonds_angstrom": {"N148–Si193": 2.5}}, {"eV_higher": 2.98, "net_spin_moment_mu_B": 0, "new_bonds_angstrom": {"N148–O245": 1.42, "Si197–O245": 1.62}, "broken_bonds_angstrom": {"N148–Si197": 2.75}}, {"eV_higher": 3.6, "net_spin_moment_mu_B": 0, "new_bonds_angstrom": {"N132–O245": 1.46, "Si217–O245": 1.64}, "broken_bonds_angstrom": {"N132–Si217": 2.34}}]}}, {"charge": "−2", "formation_energy_eV": {"HSE06": 0.77, "HISS": 1.11, "r²SCAN": 0.01}, "in_HSE06": {"net_spin_moment_mu_B": 0, "atoms": [{"atom": "O245", "bonds_angstrom": {"Si209": 1.78, "Si202": 1.814, "Si217": 1.856}, "bond_angles_degrees": [83.9, 91.9, 151.5], "iao_charge": -0.92}], "new_bonds_angstrom": {"Si202–O245": 1.81, "Si209–O245": 1.78, "Si217–O245": 1.86}, "largest_move_of_a_host_atom_angstrom": {"within 5 Å": 0.35, "beyond": 0.29}, "included_correction_for_periodic_images_eV": 0.44, "near_atoms_angstrom": {"O245": [-0.16, 0.0, -0.31], "Si209": [1.53, 0.38, -0.7], "Si217": [-1.65, 0.13, 0.8], "Si202": [-0.49, 1.63, -1.03], "N139": [1.81, 0.13, 1.03], "Si194": [0.77, 1.19, 1.8], "N152": [0.5, 2.28, 0.42], "N130": [-0.77, 0.67, 2.21], "N163": [-2.1, 1.17, -0.5], "N129": [0.72, 1.17, -2.15], "N132": [-1.83, -1.58, 0.9], "O243": [0.45, -2.68, -0.01], "N126": [2.01, -1.13, -1.44], "Si193": [0.65, -2.16, -1.54], "N148": [-0.94, -1.87, -2.29], "Si214": [-0.69, -2.85, 1.08], "N149": [-1.14, 3.2, -1.49]}}, "change of HSE06's formation energy in a cell of twice the area, eV": -0.01, "higher_forms_without_the_electronic_search": {"HSE06": [{"eV_higher": 0.22, "net_spin_moment_mu_B": 0, "new_bonds_angstrom": {"Si9–N132": 1.92, "Si197–O245": 1.82, "Si200–O245": 1.97, "Si217–O245": 1.71}}], "r²SCAN": [{"eV_higher": 0.17, "net_spin_moment_mu_B": 0, "new_bonds_angstrom": {"Si9–N132": 1.92, "Si197–O245": 1.82, "Si200–O245": 1.99, "Si217–O245": 1.71}}, {"eV_higher": 0.61, "net_spin_moment_mu_B": 0, "new_bonds_angstrom": {"Si200–O245": 1.63, "Si217–O245": 1.81}, "broken_bonds_angstrom": {"N142–Si200": 2.97}}, {"eV_higher": 1.13, "net_spin_moment_mu_B": 0, "new_bonds_angstrom": {"Si181–O243": 1.84, "Si193–O245": 1.65, "Si197–O243": 1.73, "Si214–O245": 1.64}, "broken_bonds_angstrom": {"Si193–O243": 2.52}}]}}], "charges_tried_and_not_held": {"HSE06": {"+1": "a hole lay in the stack's own filled states, wholly or in part", "−1": "a hole lay in the stack's own filled states, wholly or in part"}, "r²SCAN": {"+1": "a hole lay in the stack's own filled states, wholly or in part", "−1": "an electron lay in the stack's own empty states, wholly or in part"}}, "agreement_of_the_functionals": {"formation_energies_of_one_sign": "2 of 2"}, "run_times": ["r²SCAN relaxation in our DFT code, 20 runs (244 to 245 atoms): 43 to 497 s each on 16 vCPUs (AMD EPYC, AMD EPYC 9755, Intel Xeon).", "search of the defect's forms with the learned potential PET-MAD, 2 runs (245 atoms): 389 to 589 s each on 16 vCPUs (AMD EPYC, Intel Xeon).", "r²SCAN single point with a search for lower states in our DFT code, 3 runs (244 to 245 atoms): 87 to 261 s each on 16 vCPUs (AMD EPYC, Intel Xeon).", "r²SCAN rough single points on the proposed forms in our DFT code, 8 runs (245 atoms): 67 to 328 s each on 16 vCPUs (AMD EPYC, Intel Xeon).", "relaxations with a learned potential, and not DFT, 4 runs (245 atoms): 7 to 14 s each on one shared H100.", "HSE06 relaxation in our DFT code, 7 runs (244 to 245 atoms): 251 to 1,571 s each on 16 vCPUs (AMD EPYC, AMD EPYC 9755, Intel Xeon 6975P-C).", "HSE06 single point with a search for lower states in our DFT code, 3 runs (244 to 245 atoms): 364 to 442 s each on 32 vCPUs (AMD EPYC).", "HISS single point with a search for lower states in our DFT code, 2 runs (245 atoms): 45 to 78 s each on one H100.", "HISS single point with a search for lower states in our DFT code (244 atoms): 365 s on 32 vCPUs (AMD EPYC).", "TASK single point with a search for lower states in our DFT code, 2 runs (245 atoms): 11 to 12 s each on one H100.", "TASK single point with a search for lower states in our DFT code (244 atoms): 93 s on 16 vCPUs (AMD EPYC).", "r²SCAN relaxation in our DFT code (244 atoms): 12 s on one H100.", "HSE06 relaxation in our DFT code (488 atoms): 35 s on one H200.", "HSE06 relaxation in our DFT code, 2 runs (489 atoms): 31 to 35 s each on one H100."]}